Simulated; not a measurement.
{"conductor": "Mo3Al (A15)", "space_group": "Pm-3n (223)", "shape": "a free-standing wire along [111]", "atoms_in_the_bare_cut's_repeat": "Al6Mo18", "nominal_diameter_nm_at_r²SCAN's_lattice": 0.74, "series": ["The wires of Mo3Al (A15) along [111]", "Conductors' bare wires of about 0.8 nm in diameter"], "about": "The ballistic conductance counts the channels that are open along the current, with the atoms at rest. It's the most that this perfect periodic structure could pass, with ideal contacts, and isn't a resistivity: a real line conducts far less once it's longer than a mean free path, and roughness can scatter its surface's states most.", "method": "Plane-wave PAW DFT in VASP, in r²SCAN, PBEsol, RPBE and PBEsol+SOC, at 450 eV, with the datasets Al and Mo_pv, about 11 Å of vacuum and no dipole correction. The structure is r²SCAN's, and in PBEsol and RPBE it's scaled evenly to that method's own bulk volume, without being relaxed again. PBEsol+SOC adds spin–orbit coupling to PBEsol's converged potential, without further self-consistency. The self-consistent run, which gives the work function, has a Gaussian smearing of 0.06 eV, and k-points that span 60 Å or more. In its fixed potential we took the bands and their slopes at 24 k-points in r²SCAN, on a mesh that is 3 times as fine near the Fermi level. Our own script then continued each level linearly across its cell of that mesh, found the chemical potential at 300 K, and averaged the number of open channels over the electrons' energies. The bulk's values are calculated likewise, along the same direction. The nominal diameter and cross-section are those of a cylinder that holds the conductor's atoms at the bulk's mean volume for an atom. The excess energy is at 0 K, over as much of the bulk crystal as its atoms make. 1 fΩ m² is 10⁻¹⁵ Ω m², and one quantum is 77.5 µS.", "structure_found_by": "Of the round cuts of about this diameter through the crystal, we took the one that breaks the fewest bonds for its girth and keeps near the formula, by a count of bonds and not by DFT. It keeps r²SCAN's bulk lattice along its axis, in the shortest repeat. PBEsol relaxed all its atoms, both as cut and from a shaken start with no symmetry. The shaken one ended no lower, to within 8 meV, so r²SCAN then relaxed the other. Longer repeats and other packings weren't searched, so it needn't be the lowest form, and a real wire might reconstruct or break up. r²SCAN's relaxation has 0.1 eV of smearing, and k-points that span 80 Å or more. With those it also tried a start with parallel moments and one with mixed signs. The cell is 0.024 eV lower with moments, so it was relaxed again with them. r²SCAN's final run at that structure had a largest moment of 0.28 μB and a conductance along [111] of 0.842 per fΩ m². Another start ended in a different state, 0.2 meV higher, with a largest moment of 0.31 μB. We then relaxed the wire once more from that start, with k-points that span 150 Å and the final run's smearing, and with each stage taking the last one's density. On those k-points it ended 8 meV below the earlier structure, which wasn't relaxed again, and on the final run's it lay 7 meV below the first state. The results are all at this last structure, where the other methods start from its moments, and take a start from larger ones only if it ends over 3 meV lower. Another magnetic order may be lower still.", "tests": "Our sums gave free electrons' exact conductance within 1% in one, two and three dimensions, but they can miscount at a node or a small gap, usually upwards, unless the mesh there is very fine. Several metals' bulk conductances are within about 1% of those that a second code, our DFT code, gave by another method, and CoSi's and CuAl2's within 3%. A finer mesh moved most tested bulks' by at most about 1%. In six wires, of Cu, Ru, Mo, NiAl, CoSi and NbAs, a cutoff of 600 eV, 5 Å more vacuum or denser k-points in the self-consistent run moved r²SCAN's conductance by at most 1.3%, its excess energy by 0.2% and its work function by 0.09 eV (2%). Two other settings matter more. ", "lab_check": "The conductance hasn't been checked against measurements. The work functions missed our check, on 24 clean faces of ten elements, in films of 1.5 nm or more, against Derry, Kern and Worth's recommended values (as arXiv:1902.07811 quotes them). On average r²SCAN's were 0.28 eV (5.9%) off, PBEsol's 0.20 eV (4.2%) and RPBE's 0.41 eV (8.7%), mostly too low, where our mark was 5%. Their changes between faces were 38 to 43% off, against a mark of 35%, though about 89% had the right sign.", "doubts": ["Some of these results are doubtful; see the notes after them."], "results": {"r²SCAN": {"ballistic_conductance_along": {"[111]": {"in_quanta_of_2e2_over_h": 2.59, "per_area_of_the_cross_section_per_fOhm_m2": 0.472, "the_bulk's_per_fOhm_m2": 0.512, "over_the_bulk's": 0.922, "quanta_with_the_chemical_potential_shifted_by_eV": {"-0.2": 2.76, "-0.1": 3.22, "+0.1": 3.63, "+0.2": 3.29}, "percent_in_the_up_spin": 50, "conductivity_over_the_bulk's_if_all_states_had_one_lifetime": 0.687}}, "density_of_states_at_the_chemical_potential_per_eV_and_atom_of_the_conductor": 0.473, "the_bulk's_density_of_states": 0.425, "work_function_eV": 3.74, "excess_energy_eV_per_atom": 1.563, "excess_energy_per_nominal_surface_J_m2": 3.04, "moments_in_the_atoms'_spheres_muB": {"least": -0.31, "most": 0.31, "sum": 0.0}}, "PBEsol": {"lengths_scaled_by": 0.9939, "ballistic_conductance_along": {"[111]": {"in_quanta_of_2e2_over_h": 3.8, "per_area_of_the_cross_section_per_fOhm_m2": 0.703, "the_bulk's_per_fOhm_m2": 0.497, "over_the_bulk's": 1.41, "quanta_with_the_chemical_potential_shifted_by_eV": {"-0.2": 3.84, "-0.1": 3.9, "+0.1": 4.91, "+0.2": 3.31}, "conductivity_over_the_bulk's_if_all_states_had_one_lifetime": 1.15}}, "density_of_states_at_the_chemical_potential_per_eV_and_atom_of_the_conductor": 0.737, "the_bulk's_density_of_states": 0.406, "work_function_eV": 3.79, "excess_energy_eV_per_atom": 1.589, "excess_energy_per_nominal_surface_J_m2": 3.12, "moments_in_the_atoms'_spheres_muB": "none"}, "RPBE": {"lengths_scaled_by": 1.0081, "ballistic_conductance_along": {"[111]": {"in_quanta_of_2e2_over_h": 3.88, "per_area_of_the_cross_section_per_fOhm_m2": 0.696, "the_bulk's_per_fOhm_m2": 0.502, "over_the_bulk's": 1.39, "quanta_with_the_chemical_potential_shifted_by_eV": {"-0.2": 3.94, "-0.1": 3.93, "+0.1": 4.73, "+0.2": 3.39}, "conductivity_over_the_bulk's_if_all_states_had_one_lifetime": 1.15}}, "density_of_states_at_the_chemical_potential_per_eV_and_atom_of_the_conductor": 0.799, "the_bulk's_density_of_states": 0.461, "work_function_eV": 3.6, "excess_energy_eV_per_atom": 1.363, "excess_energy_per_nominal_surface_J_m2": 2.6, "moments_in_the_atoms'_spheres_muB": "none"}, "PBEsol+SOC": {"lengths_scaled_by": 0.9939, "ballistic_conductance_along": {"[111]": {"in_quanta_of_2e2_over_h": 3.64, "per_area_of_the_cross_section_per_fOhm_m2": 0.673, "the_bulk's_per_fOhm_m2": 0.494, "over_the_bulk's": 1.36, "quanta_with_the_chemical_potential_shifted_by_eV": {"-0.2": 3.53, "-0.1": 3.79, "+0.1": 4.59, "+0.2": 3.26}, "conductivity_over_the_bulk's_if_all_states_had_one_lifetime": 1.04}}, "density_of_states_at_the_chemical_potential_per_eV_and_atom_of_the_conductor": 0.743, "the_bulk's_density_of_states": 0.406}}, "agreement_on_the_conductance_per_area": {"[111]": {"range_across_methods_as_percent_of_their_mean": 36, "it_is": "above the bulk's in some methods, and below it in others"}}, "inside_the_wire": {"about": "In r²SCAN. The shares of the conductance along [111] weigh each state by its projections on the atoms' spheres, which favour d orbitals.", "a_bond_joins_atoms_of_the_ideal_cut_within_A": 3.32, "percent_of_the_bulk's_bonds_lost": 37, "mean_change_in_a_bond's_length_percent": -2.6, "widest_distance_across_between_nuclei_A": 6.2, "percent_of_atoms_that_lost_a_bond": 88, "percent_of_the_conductance_on_those": 89}, "structure_in_r²SCAN": {"repeat_A": [[8.5738, 0.0, 0.0]], "currents'_directions": {"[111]": [1.0, 0.0, 0.0]}, "atoms_A": [["Mo", 6.434, 4.172, 8.042], ["Mo", 3.569, 4.525, 7.43], ["Mo", 0.714, 4.885, 8.045], ["Mo", 5.118, 6.442, 7.06], ["Mo", 2.247, 4.241, 9.903], ["Mo", 7.966, 2.882, 6.563], ["Mo", 4.885, 4.81, 9.887], ["Mo", 2.037, 2.599, 7.052], ["Mo", 7.756, 6.171, 6.559], ["Al", 4.073, 2.331, 8.983], ["Al", 5.93, 4.419, 5.365], ["Al", 3.049, 6.715, 8.973], ["Al", 0.205, 2.451, 9.153], ["Al", 6.954, 6.604, 9.166], ["Al", 1.225, 4.628, 5.384], ["Mo", 5.001, 2.25, 6.524], ["Mo", 7.86, 4.525, 10.473], ["Mo", 2.143, 6.808, 6.52], ["Mo", 6.563, 1.404, 8.142], ["Mo", 0.862, 6.328, 10.409], ["Mo", 3.44, 3.228, 4.983], ["Mo", 6.284, 2.707, 10.382], ["Mo", 3.719, 5.82, 4.991], ["Mo", 0.566, 7.653, 8.114]], "their_moments_muB": [0.03, -0.03, 0.0, -0.15, 0.02, 0.07, 0.15, -0.07, -0.02, 0.0, 0.0, -0.01, 0.01, 0.01, -0.01, 0.0, -0.31, 0.31, 0.0, -0.15, 0.0, -0.2, 0.2, 0.15]}, "notes_on_the_results": {"doubts": ["It has moments in r²SCAN, unlike the bulk in these runs. r²SCAN tends to overestimate a metal's moments, so they may be too large or spurious.", "The methods differ by over half on the largest moment, which is part of their spread.", "In r²SCAN two starts ended in different states of the spins, and this is the lowest that we found."]}, "run_times": ["r²SCAN relaxation of a bulk crystal, in VASP, 2 runs (8 atoms): 58 to 125 s each on 16 vCPUs (AMD EPYC).", "r²SCAN bands of a bulk crystal, in VASP (8 atoms): 304 s on 32 vCPUs (AMD EPYC).", "PBEsol relaxation of a bulk crystal, in VASP, 2 runs (8 atoms): 23 to 59 s each on 16 vCPUs (AMD EPYC, Intel Xeon).", "PBEsol bands of a bulk crystal, in VASP (8 atoms): 100 s on 32 vCPUs (AMD EPYC).", "RPBE relaxation of a bulk crystal, in VASP, 2 runs (8 atoms): 22 to 46 s each on 16 vCPUs (AMD EPYC, Intel Xeon).", "RPBE bands of a bulk crystal, in VASP (8 atoms): 127 s on 32 vCPUs (Intel Xeon).", "PBEsol bands with spin–orbit coupling of a bulk crystal, in VASP (8 atoms): 457 s on 32 vCPUs (Intel Xeon).", "PBEsol relaxation of a wire, in VASP, 2 runs (24 atoms): 407 to 499 s each on 32 vCPUs (AMD EPYC, Intel Xeon).", "r²SCAN relaxation of a wire, in VASP, 2 runs (24 atoms): 881 to 1,748 s each on 32 vCPUs (AMD EPYC).", "r²SCAN single point of a wire, in VASP, 7 runs (24 atoms): 568 to 2,890 s each on 32 vCPUs (AMD EPYC, Intel Xeon).", "r²SCAN bands of a wire, in VASP (24 atoms): 2,611 s on 32 vCPUs (AMD EPYC).", "r²SCAN single point of a bulk crystal, in VASP (8 atoms): 122 s on 16 vCPUs (Intel Xeon).", "PBEsol bands of a wire, in VASP, 2 runs (24 atoms): 1,899 to 2,370 s each on 32 vCPUs (Intel Xeon).", "PBEsol single point of a wire, in VASP, 2 runs (24 atoms): 209 to 527 s each on 32 vCPUs (AMD EPYC).", "PBEsol single point of a bulk crystal, in VASP (8 atoms): 133 s on 16 vCPUs (AMD EPYC).", "RPBE bands of a wire, in VASP, 2 runs (24 atoms): 1,984 to 1,991 s each on 32 vCPUs (AMD EPYC).", "RPBE single point of a wire, in VASP, 2 runs (24 atoms): 207 to 421 s each on 32 vCPUs (AMD EPYC).", "RPBE single point of a bulk crystal, in VASP (8 atoms): 204 s on 16 vCPUs (AMD EPYC).", "PBEsol bands with spin–orbit coupling of a wire, in VASP, 2 runs (24 atoms): 4,017 to 5,013 s each on 32 vCPUs (AMD EPYC, Intel Xeon).", "r²SCAN relaxation and then bands of a wire, in VASP (24 atoms): 6,087 s on 32 vCPUs (Intel Xeon)."]}